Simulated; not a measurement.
{"formula": "HoFeO3", "space_group": "Pnma", "property": "a calculation that gave no result", "of": "the electronic and static permittivities, Born charges and optical vibrations at Γ", "method": {"name": "the dielectric response, starting from the crystal as relaxed in BLYP", "program": "our DFT code", "in_general": "Perturbation theory gives the electronic permittivity and, except in most magnets, the Born charges. Where it can't take the ground state's functional, another stands in. Harmonic vibrations give the ions' part. Against measurements, r²SCAN's electronic permittivity was typically 5% off (HSE06's 2%), at worst 31% high or 66% low, and the top frequency 3%. Across 120 crystals, r²SCAN's static permittivity was typically 4% off below 20, and 21% above. Our DFT code gives the electrons' response and force constants. A repeat uses VASP. Our own scripts take slopes where runs give only forces or Berry phases, impose symmetry and sum rules, find the modes, and apply Gonze and Lee's formulas.", "caveats": ["Our PAW files hold the 4f electrons of Ho in the core, as those of a trivalent ion, so its 4f moments and levels are left out unless a method treats that shell by name."]}, "notes": ["Its times may leave out other runs that it had begun."], "structure": {"cell": {"a": 5.856, "b": 7.529, "c": 5.291}, "sites": [["Ho", "4c", 0.086, 0.25, 0.4804], ["Fe", "4a", 0, 0, 0], ["O", "4c", 0.4619, 0.25, 0.6158], ["O", "8d", 0.1732, 0.5574, 0.7006]], "relaxed_in": "BLYP", "starting_structure": "a measured one from the Crystallography Open Database"}, "notes_on_the_results": {"notes": ["It was stopped before it finished."]}, "run_times": {"this_calculation": ["Our DFT code, BLYP DFPT Γ-point phonons, permittivity and Born charges with their ground state (40 atoms, 80 k-points, 1,008-point k-mesh for the field's response in a reduced basis, spin-polarised): 6.7 h on 32 vCPUs (Intel Xeon).", "Our DFT code, BLYP DFPT permittivity and Born charges with their ground state, stopped by an error (40 atoms, 336 k-points, spin-polarised): 3.2 h on 32 vCPUs (AMD EPYC).", "Together these used 320 vCPU-hours."]}}